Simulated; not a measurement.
{"formula": "Sr8Ni3N8", "space_group": "C2/m", "property": "band gap", "method": {"name": "HSE06, without phonons or spin–orbit coupling", "program": "dft", "known_error": "In our tests on 44 magnetic insulators of 3d metals, HSE06 missed the measured gap, mostly an edge of absorption, by 0.7 eV on average, and was usually too wide."}, "notes": ["Whether the gap is direct is judged in the zone of the magnetic cell, which is twice as large as the crystal's primitive cell and folds its bands.", "HSE06 can open a false gap in a magnetic chalcogenide, pnictide or intermetallic compound of V, Cr, Fe, Co or Ni that is really a metal, or make a real gap far too wide: in one of our tests three times the measured one.", "The remaining notes are on the crystal's structure and ground state.", "r²SCAN can choose the wrong magnetic order, or give one to a crystal that really has none."], "values": {"band_gap_eV": 1.38, "gap_type": "indirect", "least_direct_gap_eV": 1.42}, "structure": {"cell": {"a": 18.571, "b": 5.285, "c": 7.489, "beta": 105.54}, "sites": [["Sr", "4i", 0.097, 0, 0.4602], ["Sr", "4i", 0.17, 0, 0.9801], ["Sr", "4i", 0.3012, 0, 0.6792], ["Sr", "4i", 0.4699, 0, 0.2462], ["Ni", "2a", 0, 0, 0], ["Ni", "4i", 0.3115, 0, 0.2868], ["N", "4i", 0.0262, 0, 0.7938], ["N", "4i", 0.22, 0, 0.3345], ["N", "4i", 0.3234, 0, 0.0601], ["N", "4i", 0.3981, 0, 0.4956]], "relaxed_in": "r²SCAN", "starting_structure": "a calculated one from the Materials Project"}, "ground_state": {"method": "r²SCAN", "program": "dft", "energy_above_hull_meV_per_atom": 92, "band_gap_eV": 0.32, "magnetic_order": "antiferromagnetic"}, "notes_on_the_results": {"notes": ["The remaining notes are on the crystal's structure and ground state.", "Against the structure on which the magnetic orders were first compared, the lowest one's relaxation shifts atoms by up to 0.04 Å."]}, "run_times": {"this_property": ["HSE06 single point with band energies (38 atoms, 12 k-points, bands at 7 k-points, spin-polarised): 1.8 min on 32 vCPUs (Intel Xeon)."]}}